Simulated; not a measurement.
{"subject": "A step of wet etching: the Ge–Si bond of Ge(OSiH₃)₃–SiH₃, attacked in water by peracetic acid, as an oxidant, with 3 further water molecules", "context": "The cluster is a free molecule that stands for one site of SiGe under its native oxide, with no lattice to hold it. The etchant is met in mixtures of HF, H₂O₂ and acetic acid. Clusters and etchants are crossed systematically, so this needn't be a workable etch, and one step's rate isn't a film's etch rate.", "cluster_smiles": "[SiH3][O][Ge:1]([O][SiH3])([O][SiH3])[SiH3:2]", "etchant_smiles": "[OH:3][O:4]C(C)=O", "numbered_atoms": "1 is the centre, 2 leaves it, and 3 or an atom like it attacks, and parts from 4. Protons on N, O, S and halogens are free to move, so the names are of the starting forms.", "total_charge": 0, "method": {"search": "A learned potential (OrbMol-v2), with a correction for the solvent that we fitted to DFT, searched at random for the complexes, intermediates and saddles, with protons passing directly or by way of the other molecules. It kept only paths on which the named etchant breaks the named bond, though a water may bind the centre too, and which leave the cluster's other bonds whole. So an attack by another of the molecules, on another bond or on a capping group may be faster. Most of that search ran on a quicker network that we taught to copy the potential, which then refined the lowest. A further search sought only a 1,2-shift, in which the oxidant's O binds one end of the bond, and the other end moves on to it as the oxidant splits. All structures are closed shells, so no path by way of radicals, or of the solid's own electrons and holes, was searched.", "structures_and_vibrations": "B3LYP-D4 in PySCF, in a C-PCM continuum of water with SMD's radii (but at least 2 Å for metals), then converged the lowest candidates, followed each saddle downhill to both its ends by relaxations in short steps, and gave the vibrations, by differences of its forces. Its basis is def2-SVP on H to F, and def2-TZVP on heavier atoms without the main groups' f functions, with diffuse functions on N, chalcogens and halogens. Every structure, vibration and energy here is from DFT or beyond. ", "energies": "Final energies are single points by PySCF, in the def2-TZVPD basis with density fitting, in SMD's continuum of water at 25 °C, with SMD18's radii for Br and I and at least 2 Å for each metal. Elements past Kr have def2's scalar-relativistic core potentials, and there is no other relativity, no spin–orbit coupling and no counterpoise correction. The second continuum is C-PCM, with 1.2 times the van der Waals radii (1.32 Å for H, and at least 2.4 Å for metals) and no surface tensions. The values in a vacuum are on the same structures. There most ions with two or more negative charges don't bind their last electrons, which only the basis holds in. CCSD(T) is a composite estimate of its basis limit in a vacuum, with ωB97M-V's solvation energy added: Hartree–Fock in quadruple zeta, MP2's correlation extrapolated from triple and quadruple zeta (both by PySCF), and Psi4's DLPNO-CCSD(T) less its local MP2 in triple zeta, with its normal cut-offs, but for a tight one on pairs and looser ones on triples. The bases are jun-cc-pV(n+d)Z for H, B to F and Al to Cl, cc-pwCVnZ for the d block, and aug-cc-pwCVnZ less its highest diffuse shell for the heavier p block, with core potentials from Cu on. The d block's outer cores and the heavier p block's d shells are correlated, and other cores are frozen. On 14 small reactions of ours, the local approximation was 0.014 eV (0.6% of their mean size) from canonical CCSD(T) on average, and at most 0.04 eV (3%), and bound every complex a little too weakly.", "charges_and_bond_orders": "Charges, Wiberg's bond orders (both in intrinsic atomic orbitals) and frontier levels are ωB97M-V's in SMD. Atoms are numbered by their lines in that point's own structure, and angles are in degrees.", "free_energies": "A free energy adds to each method's energy the zero-point and thermal terms of a rigid rotor and harmonic oscillator, with Grimme's free-rotor entropy for soft modes, at 1 mol/L. Each state is the lowest arrangement that was found for it, with no symmetry number or entropy of conformers, so values are for one bond. Changes of conformer and of hydrogen bonds, the moves of protons away from an intermediate's centre or within the reactants' and products' complexes, and a metal's uptake of water are all taken to be fast.", "barriers_and_rates": "The barrier is the largest rise in free energy along the path, from the separate reactants, their complex, or any intermediate that is reached before that rise's top. B3LYP-D4, with estimated thermal terms, judges which minima off the path are so reached. But where such a minimum seemed deep enough to raise the barrier, and its way in lay within about 30 kJ/mol of that top, ωB97M-V at 25 °C settles it for all methods. Every method's barrier is along the path that is lowest by ωB97M-V, which needn't be its own lowest. Rates are Eyring's, with no tunnelling or recrossing. The continuum is that of pure water at 25 °C at every temperature, which is a rough stand-in for a hot or concentrated bath, and its own entropy is counted in the energy. Bringing molecules together costs a gas's entropy here, so a barrier from the separate reactants probably grows too fast with temperature, by roughly 15 kJ/mol in 100 K, and these rates give no reliable activation energy."}, "known_errors": "These calculations missed their check against measurements, in every method. On 31 measured rates of molecules in water, ωB97M-V's barriers are 13 kJ/mol (17%) off on average, which is over a hundredfold in rate. It orders 49 of 53 clearly different pairs of molecules' rates rightly, but its differences are about as far off as the measured ones are large. Against 19 etch rates of Si, Ge and their compounds, each taken as one site's barrier, it's 27 kJ/mol (30%) off, and orders only 16 of 21 clear pairs rightly, so it doesn't predict selectivities. Its 22 activation energies are 30 kJ/mol (51%) too low on average. No molecule tested an oxidation, fluoride's attack on Si, or any bond of Si or Ge but Si–O, and nothing tested HfO₂, ZrO₂, a low-k film or any III–V compound but AlN. For bonds of Ge, ωB97M-V rightly makes SiGe slower than Si in TMAH, but with a barrier 40 kJ/mol (46%) too high. That of Ge in H₂O₂ is 57 (83%) too high, which wrongly makes it slower than Si there, though it really etches far faster. In our oxidations by peroxides, ωB97M-V is on average 14 kJ/mol (about 12% of the barrier) above CCSD(T) at 100 highest saddles whose O–O is over 1.7 Å, by up to 49, but on average level with it at 292 shorter ones. So a barrier with a long O–O is probably too high, and its choice between two mechanisms with unlike O–O lengths is unreliable. The products' complex is the lowest oxidised form that was found, which may lie further steps beyond the last saddle. In our own tests, three new searches in place of the one, with an earlier and less thorough way of following them up, moved 102 barriers by 4 kJ/mol (6%) on average, 13 of them by over 10, and by at most 26. Converging and vibrating the structures again in a triple-zeta basis on every atom moved 21 smaller cases' barriers by 1.2 kJ/mol (1.4%) on average, and by at most 4. The forces leave out the grid's response. Adding it, on a finer grid, moved 34 structures' free energies by 0.3 kJ/mol on average (0.4% of a typical barrier), and by at most 3.", "separate_reactants": {"about": "The zero of every level is the cluster alone at 1 mol/L, and the etchant together with its waters at 1 mol/L, each in the continuum.", "cluster": {"centre": "Ge3", "centre's_charge": 1.32, "centre's_neighbours": [{"atoms": "Ge3–Si4", "group": "SiH₃, which leaves", "length_ang": 2.385, "bond_order": 0.91, "charge": 0.48}, {"atoms": "Ge3–O2", "group": "O(Si)", "length_ang": 1.792, "bond_order": 0.72, "charge": -0.98, "hydrogen_bonds_accepted": 0, "angle_from_the_leaving_atom": 114}, {"atoms": "Ge3–O5", "group": "O(Si)", "length_ang": 1.792, "bond_order": 0.73, "charge": -0.98, "hydrogen_bonds_accepted": 0, "angle_from_the_leaving_atom": 114}, {"atoms": "Ge3–O7", "group": "O(Si)", "length_ang": 1.791, "bond_order": 0.72, "charge": -0.98, "hydrogen_bonds_accepted": 0, "angle_from_the_leaving_atom": 114}], "highest_filled_eV": -10.519, "lowest_empty_eV": 0.756}, "etchant_with_its_waters": {"molecules": "C₂H₄O₃ + 3 H₂O", "highest_filled_eV": -11.032}}, "mechanism": "oxidation in several steps", "lowest_path_found": [{"point": "the reactants' complex", "molecules": "GeSi₄H₁₂O₃ + C₂H₄O₃ + 3 H₂O", "free_energy_at_25_C_kJ_per_mol": {"ωB97M-V": 19.0, "PBE0-D3(BJ)": 21.5, "r²SCAN-D4": 21.4, "LC-ωPBE-D3(BJ)": 18.8, "ωB97M-V in C-PCM": 27.3}, "energy_without_thermal_terms_by_ωB97M-V_kJ_per_mol": -45.6, "centre": "Ge3", "centre's_charge": 1.29, "centre's_neighbours": [{"atoms": "Ge3–Si8", "group": "SiH₃, which leaves", "length_ang": 2.39, "bond_order": 0.9, "charge": 0.48}, {"atoms": "Ge3–O2", "group": "O(Si)", "length_ang": 1.783, "bond_order": 0.74, "charge": -0.96, "hydrogen_bonds_accepted": 0, "angle_from_the_leaving_atom": 119}, {"atoms": "Ge3–O4", "group": "O(Si)", "length_ang": 1.81, "bond_order": 0.69, "charge": -0.96, "hydrogen_bonds_accepted": 1, "angle_from_the_leaving_atom": 111}, {"atoms": "Ge3–O6", "group": "O(Si)", "length_ang": 1.799, "bond_order": 0.71, "charge": -0.95, "hydrogen_bonds_accepted": 1, "angle_from_the_leaving_atom": 118}]}, {"point": "held point 1", "what": "No lower saddle was found for this part, in which Si8–O14 forms. In its place this is the structure relaxed with Si8–O14 held apart, from which DFT falls to the bonded side when it's let go.", "force_left_on_that_bond_eV_per_ang": 0.05, "free_energy_at_25_C_kJ_per_mol": {"ωB97M-V": 33.1, "PBE0-D3(BJ)": 36.4, "r²SCAN-D4": 38.3, "LC-ωPBE-D3(BJ)": 32.8, "ωB97M-V in C-PCM": 43.5}, "energy_without_thermal_terms_by_ωB97M-V_kJ_per_mol": -22.7, "centre": "Ge3", "centre's_charge": 1.3, "centre's_neighbours": [{"atoms": "Ge3–Si8", "group": "SiH₃, which leaves", "length_ang": 2.395, "bond_order": 0.89, "charge": 0.48}, {"atoms": "Ge3–O2", "group": "O(Si)", "length_ang": 1.789, "bond_order": 0.74, "charge": -0.97, "hydrogen_bonds_accepted": 0, "angle_from_the_leaving_atom": 115}, {"atoms": "Ge3–O4", "group": "O(Si)", "length_ang": 1.817, "bond_order": 0.68, "charge": -0.95, "hydrogen_bonds_accepted": 1, "angle_from_the_leaving_atom": 115}, {"atoms": "Ge3–O6", "group": "O(Si)", "length_ang": 1.787, "bond_order": 0.73, "charge": -0.97, "hydrogen_bonds_accepted": 0, "angle_from_the_leaving_atom": 116}], "other_changing_bonds": [{"atoms": "Si8–O14", "length_ang": 3.368, "bond_order": 0}]}, {"point": "intermediate 1", "what": "an intermediate with the bond whole", "molecules": "GeSi₄H₁₄O₄ + C₂H₄O₃ + 2 H₂O", "free_energy_at_25_C_kJ_per_mol": {"ωB97M-V": 19.0, "PBE0-D3(BJ)": 26.7, "r²SCAN-D4": 24.0, "LC-ωPBE-D3(BJ)": 37.3, "ωB97M-V in C-PCM": 30.6}, "energy_without_thermal_terms_by_ωB97M-V_kJ_per_mol": -41.7, "centre": "Ge3", "centre's_charge": 1.0, "centre's_neighbours": [{"atoms": "Ge3–Si8", "group": "SiH₃(O), which leaves", "length_ang": 2.829, "bond_order": 0.42, "charge": 0.82}, {"atoms": "Ge3–O2", "group": "O(Si)", "length_ang": 1.861, "bond_order": 0.67, "charge": -0.99, "hydrogen_bonds_accepted": 0, "angle_from_the_leaving_atom": 115}, {"atoms": "Ge3–O4", "group": "O(Si)", "length_ang": 1.903, "bond_order": 0.61, "charge": -0.95, "hydrogen_bonds_accepted": 1, "angle_from_the_leaving_atom": 115}, {"atoms": "Ge3–O6", "group": "O(Si)", "length_ang": 1.865, "bond_order": 0.67, "charge": -0.98, "hydrogen_bonds_accepted": 0, "angle_from_the_leaving_atom": 131}]}, {"point": "saddle 1", "what": "Between the two ends of its descents, Ge3–Si8 breaks and H33 moves from O14 to O16.", "unstable_mode_per_cm": "364i", "that_mode_mostly_changes": ["O16–H33", "O14–H33"], "free_energy_at_25_C_kJ_per_mol": {"ωB97M-V": 24.4, "PBE0-D3(BJ)": 30.3, "r²SCAN-D4": 25.2, "LC-ωPBE-D3(BJ)": 41.5, "ωB97M-V in C-PCM": 36.3}, "energy_without_thermal_terms_by_ωB97M-V_kJ_per_mol": -33.0, "centre": "Ge3", "centre's_charge": 1.0, "centre's_neighbours": [{"atoms": "Ge3–Si8", "group": "SiH₃(O), which leaves", "length_ang": 2.845, "bond_order": 0.41, "charge": 0.83}, {"atoms": "Ge3–O2", "group": "O(Si)", "length_ang": 1.863, "bond_order": 0.68, "charge": -0.99, "hydrogen_bonds_accepted": 0, "angle_from_the_leaving_atom": 117}, {"atoms": "Ge3–O4", "group": "O(Si)", "length_ang": 1.907, "bond_order": 0.6, "charge": -0.95, "hydrogen_bonds_accepted": 1, "angle_from_the_leaving_atom": 121}, {"atoms": "Ge3–O6", "group": "O(Si)", "length_ang": 1.863, "bond_order": 0.67, "charge": -0.98, "hydrogen_bonds_accepted": 0, "angle_from_the_leaving_atom": 124}], "other_changing_bonds": [{"atoms": "O14–H33", "length_ang": 1.152, "bond_order": 0.47}, {"atoms": "O16–H33", "length_ang": 1.272, "bond_order": 0.36}]}, {"point": "intermediate 2", "what": "an intermediate with the bond broken and nothing in its place", "molecules": "GeSi₃H₉O₃⁻ + C₂H₄O₃ + SiH₄O + H₃O⁺ + H₂O", "free_energy_at_25_C_kJ_per_mol": {"ωB97M-V": -8.4, "PBE0-D3(BJ)": -0.1, "r²SCAN-D4": -8.5, "LC-ωPBE-D3(BJ)": 18.7, "ωB97M-V in C-PCM": 2.7}, "energy_without_thermal_terms_by_ωB97M-V_kJ_per_mol": -72.6, "centre": "Ge3", "centre's_charge": 0.87, "centre's_neighbours": [{"atoms": "Ge3–Si8", "group": "SiH₃(O), which leaves", "length_ang": 5.214, "bond_order": 0, "charge": 1.03}, {"atoms": "Ge3–O2", "group": "O(Si)", "length_ang": 1.952, "bond_order": 0.6, "charge": -0.94, "hydrogen_bonds_accepted": 1, "angle_from_the_leaving_atom": 82}, {"atoms": "Ge3–O4", "group": "O(Si)", "length_ang": 1.924, "bond_order": 0.62, "charge": -0.95, "hydrogen_bonds_accepted": 1, "angle_from_the_leaving_atom": 62}, {"atoms": "Ge3–O6", "group": "O(Si)", "length_ang": 1.937, "bond_order": 0.62, "charge": -0.95, "hydrogen_bonds_accepted": 1, "angle_from_the_leaving_atom": 33}]}, {"point": "saddle 2", "what": "Between the two ends of its descents, Ge3–O9 forms, Ge3–O13 forms and O9–O10 breaks.", "unstable_mode_per_cm": "430i", "that_mode_mostly_changes": ["O9–O10", "Ge3–O9"], "free_energy_at_25_C_kJ_per_mol": {"ωB97M-V": 47.8, "PBE0-D3(BJ)": 44.5, "r²SCAN-D4": 4.1, "LC-ωPBE-D3(BJ)": 89.9, "ωB97M-V in C-PCM": 59.6}, "energy_without_thermal_terms_by_ωB97M-V_kJ_per_mol": -12.2, "centre": "Ge3", "centre's_charge": 0.92, "centre's_neighbours": [{"atoms": "Ge3–Si8", "group": "SiH₃(O), which leaves", "length_ang": 4.801, "bond_order": 0, "charge": 1.02}, {"atoms": "Ge3–O2", "group": "O(Si)", "length_ang": 1.911, "bond_order": 0.61, "charge": -0.94, "hydrogen_bonds_accepted": 1, "angle_from_the_leaving_atom": 89}, {"atoms": "Ge3–O4", "group": "O(Si)", "length_ang": 1.888, "bond_order": 0.65, "charge": -0.96, "hydrogen_bonds_accepted": 1, "angle_from_the_leaving_atom": 49}, {"atoms": "Ge3–O6", "group": "O(Si)", "length_ang": 1.919, "bond_order": 0.59, "charge": -0.96, "hydrogen_bonds_accepted": 1, "angle_from_the_leaving_atom": 45}, {"atoms": "Ge3–O9", "group": "OH(O)", "length_ang": 2.372, "bond_order": 0.26, "charge": -0.39, "hydrogen_bonds_accepted": 0, "angle_from_the_leaving_atom": 142}], "other_changing_bonds": [{"atoms": "O9–O10", "length_ang": 1.615, "bond_order": 0.78}], "other_imaginary_modes_counted_as_real_per_cm": ["27i"]}, {"point": "the products' complex", "molecules": "GeSi₄H₁₄O₅ + C₂H₄O₂ + 2 H₂O", "free_energy_at_25_C_kJ_per_mol": {"ωB97M-V": -421.3, "PBE0-D3(BJ)": -396.6, "r²SCAN-D4": -412.1, "LC-ωPBE-D3(BJ)": -417.2, "ωB97M-V in C-PCM": -416.3}, "energy_without_thermal_terms_by_ωB97M-V_kJ_per_mol": -493.1, "centre": "Ge3", "centre's_charge": 1.73, "centre's_neighbours": [{"atoms": "Ge3–Si8", "group": "SiH₃(O), which leaves", "length_ang": 3.165, "bond_order": 0, "charge": 1.01}, {"atoms": "Ge3–O2", "group": "O(Si)", "length_ang": 1.838, "bond_order": 0.6, "charge": -0.98, "hydrogen_bonds_accepted": 0}, {"atoms": "Ge3–O4", "group": "O(Si)", "length_ang": 1.781, "bond_order": 0.72, "charge": -0.97, "hydrogen_bonds_accepted": 0}, {"atoms": "Ge3–O6", "group": "O(Si)", "length_ang": 1.78, "bond_order": 0.72, "charge": -0.97, "hydrogen_bonds_accepted": 0}, {"atoms": "Ge3–O9", "group": "O(Si)", "length_ang": 1.801, "bond_order": 0.66, "charge": -0.96, "hydrogen_bonds_accepted": 1}, {"atoms": "Ge3–O15", "group": "OH₂", "length_ang": 2.046, "bond_order": 0.38, "charge": -0.69, "hydrogen_bonds_accepted": 0}], "imaginary_modes_counted_as_real_per_cm": ["28i"]}], "barrier": {"at_25_C_kJ_per_mol": {"ωB97M-V": 56.2, "PBE0-D3(BJ)": 44.6, "r²SCAN-D4": 38.3, "LC-ωPBE-D3(BJ)": 89.9, "ωB97M-V in C-PCM": 62.0}, "range_over_the_methods_kJ_per_mol": 51.6, "that_range_as_percent_of_ωB97M-V's_barrier": 92, "by_ωB97M-V_it_runs": "from intermediate 2 to saddle 2", "its_parts_by_ωB97M-V_kJ_per_mol": {"energy_in_a_vacuum": 52.5, "the_continuum": 7.9, "zero_point_energy": -4.5, "thermal_enthalpy": 0.3, "minus_T_times_entropy": 0.0}, "the_same_rise_by_the_structures'_B3LYP-D4_kJ_per_mol": 43.1}, "rates": [{"celsius": 25, "barrier_by_ωB97M-V_kJ_per_mol": 56.2, "log10_of_the_rate_per_second_with_1_mol_per_L_of_etchant": {"ωB97M-V": 2.9, "PBE0-D3(BJ)": 5.0, "r²SCAN-D4": 6.1, "LC-ωPBE-D3(BJ)": -3.0, "ωB97M-V in C-PCM": 1.9}, "log10_of_the_dilute_rate_constant_from_the_separate_reactants_by_ωB97M-V_L_per_mol_s": 4.4}, {"celsius": 80, "barrier_by_ωB97M-V_kJ_per_mol": 58.6, "log10_of_the_rate_per_second_with_1_mol_per_L_of_etchant": {"ωB97M-V": 4.2, "PBE0-D3(BJ)": 4.7, "r²SCAN-D4": 5.8, "LC-ωPBE-D3(BJ)": -2.0, "ωB97M-V in C-PCM": 2.5}}], "another_path": {"mechanism": "oxidation in several steps", "points": ["the reactants' complex", {"point": "saddle 3", "what": "Between the two ends of its descents, Si8–O9 forms and H37 moves from O9 to O16.", "unstable_mode_per_cm": "158i", "that_mode_mostly_changes": ["O9–H37", "Si8–O9", "O16–H37"], "free_energy_at_25_C_kJ_per_mol": {"ωB97M-V": 64.9, "PBE0-D3(BJ)": 60.5, "r²SCAN-D4": 56.3, "LC-ωPBE-D3(BJ)": 65.1, "ωB97M-V in C-PCM": 76.0}, "energy_without_thermal_terms_by_ωB97M-V_kJ_per_mol": -0.6, "centre": "Ge3", "centre's_charge": 1.26, "centre's_neighbours": [{"atoms": "Ge3–Si8", "group": "SiH₃(O), which leaves", "length_ang": 2.41, "bond_order": 0.86, "charge": 0.55}, {"atoms": "Ge3–O2", "group": "O(Si)", "length_ang": 1.794, "bond_order": 0.73, "charge": -0.96, "hydrogen_bonds_accepted": 0, "angle_from_the_leaving_atom": 118}, {"atoms": "Ge3–O4", "group": "O(Si)", "length_ang": 1.811, "bond_order": 0.69, "charge": -0.96, "hydrogen_bonds_accepted": 1, "angle_from_the_leaving_atom": 111}, {"atoms": "Ge3–O6", "group": "O(Si)", "length_ang": 1.819, "bond_order": 0.69, "charge": -0.95, "hydrogen_bonds_accepted": 1, "angle_from_the_leaving_atom": 122}], "other_changing_bonds": [{"atoms": "Si8–O9", "length_ang": 2.208, "bond_order": 0.2}, {"atoms": "O9–H37", "length_ang": 1.37, "bond_order": 0.29}, {"atoms": "O16–H37", "length_ang": 1.097, "bond_order": 0.54}]}, {"point": "intermediate 3", "what": "an intermediate with the bond whole", "molecules": "GeSi₄C₂H₁₅O₆⁻ + H₃O⁺ + 2 H₂O", "free_energy_at_25_C_kJ_per_mol": {"ωB97M-V": 58.8, "PBE0-D3(BJ)": 55.4, "r²SCAN-D4": 44.4, "LC-ωPBE-D3(BJ)": 68.7, "ωB97M-V in C-PCM": 64.9}, "energy_without_thermal_terms_by_ωB97M-V_kJ_per_mol": -6.6, "centre": "Ge3", "centre's_charge": 1.2, "centre's_neighbours": [{"atoms": "Ge3–Si8", "group": "SiH₃(O), which leaves", "length_ang": 2.472, "bond_order": 0.73, "charge": 0.66}, {"atoms": "Ge3–O2", "group": "O(Si)", "length_ang": 1.811, "bond_order": 0.7, "charge": -0.97, "hydrogen_bonds_accepted": 0, "angle_from_the_leaving_atom": 114}, {"atoms": "Ge3–O4", "group": "O(Si)", "length_ang": 1.8, "bond_order": 0.74, "charge": -0.97, "hydrogen_bonds_accepted": 0, "angle_from_the_leaving_atom": 122}, {"atoms": "Ge3–O6", "group": "O(Si)", "length_ang": 1.849, "bond_order": 0.64, "charge": -0.94, "hydrogen_bonds_accepted": 1, "angle_from_the_leaving_atom": 117}]}, {"point": "saddle 4", "what": "Between the two ends of its descents, Ge3–O9 forms, Ge3–Si8 breaks, O9–O10 breaks and H29 moves from O16 to O13.", "unstable_mode_per_cm": "109i", "that_mode_mostly_changes": ["Ge3–Si8", "Si8–O9", "Ge3–O9"], "free_energy_at_25_C_kJ_per_mol": {"ωB97M-V": 61.9, "PBE0-D3(BJ)": 58.6, "r²SCAN-D4": 45.6, "LC-ωPBE-D3(BJ)": 74.8, "ωB97M-V in C-PCM": 68.6}, "energy_without_thermal_terms_by_ωB97M-V_kJ_per_mol": -5.4, "centre": "Ge3", "centre's_charge": 1.17, "centre's_neighbours": [{"atoms": "Ge3–Si8", "group": "SiH₃(O), which leaves", "length_ang": 2.509, "bond_order": 0.68, "charge": 0.69}, {"atoms": "Ge3–O2", "group": "O(Si)", "length_ang": 1.817, "bond_order": 0.69, "charge": -0.97, "hydrogen_bonds_accepted": 0, "angle_from_the_leaving_atom": 113}, {"atoms": "Ge3–O4", "group": "O(Si)", "length_ang": 1.806, "bond_order": 0.73, "charge": -0.97, "hydrogen_bonds_accepted": 0, "angle_from_the_leaving_atom": 125}, {"atoms": "Ge3–O6", "group": "O(Si)", "length_ang": 1.858, "bond_order": 0.63, "charge": -0.94, "hydrogen_bonds_accepted": 1, "angle_from_the_leaving_atom": 115}, {"atoms": "Ge3–O9", "group": "O(O)(Si)", "length_ang": 2.708, "bond_order": 0.1, "charge": -0.53, "hydrogen_bonds_accepted": 1, "angle_from_the_leaving_atom": 42}], "other_changing_bonds": [{"atoms": "Si8–O9", "length_ang": 1.858, "bond_order": 0.41}, {"atoms": "O9–O10", "length_ang": 1.464, "bond_order": 0.91}]}, "the products' complex"], "barrier_at_25_C_kJ_per_mol": {"ωB97M-V": 73.4, "PBE0-D3(BJ)": 60.6, "r²SCAN-D4": 64.8, "LC-ωPBE-D3(BJ)": 74.8, "ωB97M-V in C-PCM": 76.0}}, "other_minima": [{"point": "intermediate 4", "what": "an intermediate with the bond broken and nothing in its place", "molecules": "GeSi₃H₁₀O₃ + C₂H₄O₃ + SiH₄O + 2 H₂O", "free_energy_at_25_C_kJ_per_mol": {"ωB97M-V": -5.6, "PBE0-D3(BJ)": 13.4, "r²SCAN-D4": 6.0, "LC-ωPBE-D3(BJ)": 28.2, "ωB97M-V in C-PCM": -2.4}, "energy_without_thermal_terms_by_ωB97M-V_kJ_per_mol": -69.4, "centre": "Ge3", "centre's_charge": 0.92, "centre's_neighbours": [{"atoms": "Ge3–Si8", "group": "SiH₃(O), which leaves", "length_ang": 4.409, "bond_order": 0, "charge": 1.02}, {"atoms": "Ge3–O2", "group": "OH(Si)", "length_ang": 2.139, "bond_order": 0.39, "charge": -0.82, "hydrogen_bonds_accepted": 0, "angle_from_the_leaving_atom": 58}, {"atoms": "Ge3–O4", "group": "O(Si)", "length_ang": 1.921, "bond_order": 0.64, "charge": -0.95, "hydrogen_bonds_accepted": 1, "angle_from_the_leaving_atom": 71}, {"atoms": "Ge3–O6", "group": "O(Si)", "length_ang": 1.849, "bond_order": 0.74, "charge": -0.97, "hydrogen_bonds_accepted": 0, "angle_from_the_leaving_atom": 143}]}, {"point": "intermediate 5", "what": "an adduct", "molecules": "GeSi₄C₂H₁₅O₆⁻ + H₃O⁺ + 2 H₂O", "free_energy_at_25_C_kJ_per_mol": {"ωB97M-V": 55.0, "PBE0-D3(BJ)": 55.1, "r²SCAN-D4": 42.8, "LC-ωPBE-D3(BJ)": 57.7, "ωB97M-V in C-PCM": 63.9}, "energy_without_thermal_terms_by_ωB97M-V_kJ_per_mol": -20.5, "centre": "Ge3", "centre's_charge": 1.28, "centre's_neighbours": [{"atoms": "Ge3–Si8", "group": "SiH₃, which leaves", "length_ang": 2.405, "bond_order": 0.9, "charge": 0.41}, {"atoms": "Ge3–O2", "group": "O(Si)", "length_ang": 1.806, "bond_order": 0.7, "charge": -0.97, "hydrogen_bonds_accepted": 0, "angle_from_the_leaving_atom": 120}, {"atoms": "Ge3–O4", "group": "O(Si)", "length_ang": 1.918, "bond_order": 0.52, "charge": -0.99, "hydrogen_bonds_accepted": 1, "angle_from_the_leaving_atom": 95}, {"atoms": "Ge3–O6", "group": "O(Si)", "length_ang": 1.845, "bond_order": 0.63, "charge": -0.94, "hydrogen_bonds_accepted": 1, "angle_from_the_leaving_atom": 130}, {"atoms": "Ge3–O9", "group": "O(O)", "length_ang": 2.044, "bond_order": 0.41, "charge": -0.53, "hydrogen_bonds_accepted": 0, "angle_from_the_leaving_atom": 95}]}], "ways_into_side_wells": [{"from": "intermediate 2", "to": "intermediate 4", "point": "saddle 5", "what": "Between the two ends of its descents, H35 moves from O15 to O2.", "unstable_mode_per_cm": "293i", "that_mode_mostly_changes": ["O15–H35", "O2–H35"], "free_energy_at_25_C_kJ_per_mol": {"ωB97M-V": 3.5, "PBE0-D3(BJ)": 14.9, "r²SCAN-D4": 3.3, "LC-ωPBE-D3(BJ)": 34.3, "ωB97M-V in C-PCM": 12.6}, "energy_without_thermal_terms_by_ωB97M-V_kJ_per_mol": -54.3, "centre": "Ge3", "centre's_charge": 0.89, "centre's_neighbours": [{"atoms": "Ge3–Si8", "group": "SiH₃(O), which leaves", "length_ang": 4.898, "bond_order": 0, "charge": 1.02}, {"atoms": "Ge3–O2", "group": "OH(Si)", "length_ang": 2.051, "bond_order": 0.49, "charge": -0.86, "hydrogen_bonds_accepted": 0, "angle_from_the_leaving_atom": 84}, {"atoms": "Ge3–O4", "group": "O(Si)", "length_ang": 1.895, "bond_order": 0.68, "charge": -0.96, "hydrogen_bonds_accepted": 1, "angle_from_the_leaving_atom": 49}, {"atoms": "Ge3–O6", "group": "O(Si)", "length_ang": 1.915, "bond_order": 0.65, "charge": -0.95, "hydrogen_bonds_accepted": 1, "angle_from_the_leaving_atom": 45}], "other_changing_bonds": [{"atoms": "O2–H35", "length_ang": 1.144, "bond_order": 0.48}, {"atoms": "O15–H35", "length_ang": 1.284, "bond_order": 0.35}]}, {"from": "the reactants' complex", "to": "intermediate 5", "point": "saddle 6", "what": "Between the two ends of its descents, Ge3–O9 forms, H29 moves from O9 to O15, H36 moves from O15 to O16 and H38 moves from O16 to O14.", "unstable_mode_per_cm": "591i", "that_mode_mostly_changes": ["O15–H36", "O16–H36"], "free_energy_at_25_C_kJ_per_mol": {"ωB97M-V": 54.4, "PBE0-D3(BJ)": 52.6, "r²SCAN-D4": 37.4, "LC-ωPBE-D3(BJ)": 56.5, "ωB97M-V in C-PCM": 64.2}, "energy_without_thermal_terms_by_ωB97M-V_kJ_per_mol": -8.8, "note": "By ωB97M-V, with the thermal terms, it lies under a neighbouring minimum, and so is no barrier from that side.", "centre": "Ge3", "centre's_charge": 1.29, "centre's_neighbours": [{"atoms": "Ge3–Si8", "group": "SiH₃, which leaves", "length_ang": 2.387, "bond_order": 0.91, "charge": 0.43}, {"atoms": "Ge3–O2", "group": "O(Si)", "length_ang": 1.809, "bond_order": 0.69, "charge": -0.96, "hydrogen_bonds_accepted": 0, "angle_from_the_leaving_atom": 123}, {"atoms": "Ge3–O4", "group": "O(Si)", "length_ang": 1.824, "bond_order": 0.66, "charge": -0.96, "hydrogen_bonds_accepted": 1, "angle_from_the_leaving_atom": 123}, {"atoms": "Ge3–O6", "group": "O(Si)", "length_ang": 1.889, "bond_order": 0.56, "charge": -1.01, "hydrogen_bonds_accepted": 0, "angle_from_the_leaving_atom": 93}, {"atoms": "Ge3–O9", "group": "O(O)", "length_ang": 2.107, "bond_order": 0.35, "charge": -0.48, "hydrogen_bonds_accepted": 1, "angle_from_the_leaving_atom": 96}], "other_changing_bonds": [{"atoms": "O9–H29", "length_ang": 1.551, "bond_order": 0.17}, {"atoms": "O14–H38", "length_ang": 1.562, "bond_order": 0.18}, {"atoms": "O15–H29", "length_ang": 1.022, "bond_order": 0.66}, {"atoms": "O15–H36", "length_ang": 1.217, "bond_order": 0.41}, {"atoms": "O16–H36", "length_ang": 1.202, "bond_order": 0.43}, {"atoms": "O16–H38", "length_ang": 1.026, "bond_order": 0.66}]}], "net_reaction": {"about": "That bond's reaction with the neutral reagent, between separate molecules in the continuum with no explicit water, each at 1 mol/L but for water, which is pure. The path's own products may differ from these, as by taking up water. Against eight measured equilibria, ωB97M-V's net reactions are 28 kJ/mol (109%) too favourable for the four in which HF replaces a borate's OH, and 6 (47%) off on average for the rest.", "smiles": "CC(=O)OO + [SiH3][O][Ge]([SiH3])([O][SiH3])[O][SiH3] >> CC(=O)O + [SiH3][O][Ge]([O][SiH3])([O][SiH3])[O][SiH3]", "free_energy_at_25_C_kJ_per_mol": {"ωB97M-V": -435.2, "PBE0-D3(BJ)": -414.7, "r²SCAN-D4": -419.9, "LC-ωPBE-D3(BJ)": -433.4, "CCSD(T)": -443.1, "ωB97M-V in C-PCM": -436.6}, "energy_without_thermal_terms_by_ωB97M-V_kJ_per_mol": -439.3}, "other_saddles_or_held_points": {"about": "These are the structures' own B3LYP-D4 energies, with no thermal terms, above the reactants' complex. None is on the paths above.", "list": [{"between": ["the reactants' complex", "intermediate 2"], "is_a_saddle": false, "energy_kJ_per_mol": 34.7, "changing_bonds_ang": ["Si–O 3.37"]}, {"between": ["intermediate 5", "intermediate 3"], "is_a_saddle": true, "energy_kJ_per_mol": 38.1, "changing_bonds_ang": ["Ge–O 2.74", "Si–O 2.38"]}, {"between": ["the products' complex", "intermediate 5"], "is_a_saddle": true, "energy_kJ_per_mol": 56.3, "changing_bonds_ang": ["Ge–Si 2.44", "Si–O 2.19", "O–O 1.48"]}]}, "starts_in_the_search": 13213, "series": ["Ge–SiH₃, with SiH₃ or OSiH₃ on the centre, in which what changes is the number of OSiH₃ groups on the centre", "Ge(OSiH₃)₃–SiH₃ with each etchant"], "structures_ang": {"the separate cluster": ["Si 1.495 2.131 0.821", "O 0.107 1.629 0.078", "Ge -0.365 0.129 -0.781", "Si -1.380 0.503 -2.906", "O 1.141 -0.840 -0.841", "Si 1.688 -2.149 0.005", "O -1.405 -0.743 0.388", "Si -1.867 -0.461 1.949", "H 1.177 3.388 1.539", "H 1.975 1.112 1.787", "H 2.562 2.386 -0.178", "H -0.365 1.160 -3.760", "H -1.772 -0.821 -3.437", "H -2.553 1.374 -2.676", "H 0.929 -3.369 -0.365", "H 3.117 -2.330 -0.344", "H 1.557 -1.927 1.466", "H -2.783 0.704 2.022", "H -0.687 -0.199 2.810", "H -2.570 -1.675 2.423"], "the reactants' complex": ["Si -2.947 -1.515 1.437", "O -1.615 -1.505 0.468", "Ge -0.633 -0.373 -0.497", "O -0.329 -1.382 -1.968", "Si -0.797 -2.924 -2.355", "O 0.983 -0.385 0.294", "Si 2.006 -1.629 0.694", "Si -1.575 1.746 -1.079", "O 0.657 3.168 1.883", "O 0.800 2.080 2.802", "C -0.206 1.177 2.735", "C 0.000 0.094 3.749", "O -1.132 1.258 1.956", "O 1.301 0.078 -3.686", "O 1.802 2.556 -2.614", "O 2.173 2.121 0.058", "H -2.553 -1.558 2.864", "H -3.796 -0.325 1.191", "H -3.720 -2.739 1.115", "H -0.253 -3.897 -1.377", "H -2.275 -3.037 -2.385", "H -0.246 -3.209 -3.700", "H 3.132 -1.028 1.444", "H 1.304 -2.623 1.540", "H 2.511 -2.299 -0.528", "H -1.694 1.722 -2.554", "H -0.691 2.834 -0.629", "H -2.909 1.792 -0.446", "H 1.818 1.209 0.138", "H -0.844 0.118 4.455", "H -0.025 -0.874 3.230", "H 0.945 0.209 4.293", "H 0.741 -0.481 -3.101", "H 2.140 -0.401 -3.757", "H 1.081 3.142 -2.888", "H 1.585 1.673 -3.006", "H 1.246 2.848 1.113", "H 2.016 2.357 -0.890"], "held point 1": ["Si -0.425 -1.413 -2.908", "O -0.418 -1.062 -1.295", "Ge 0.733 -1.320 0.051", "O 2.313 -0.715 -0.610", "Si 3.588 -1.576 -1.246", "O 1.057 -3.077 0.081", "Si 0.359 -4.513 -0.320", "Si 0.079 -0.338 2.135", "O 2.209 1.938 -0.894", "O 1.130 2.004 -1.830", "C -0.081 2.129 -1.242", "C -1.158 2.276 -2.270", "O -0.235 2.122 -0.037", "O -0.807 1.146 5.027", "O -2.812 2.324 1.006", "O -2.685 2.686 3.717", "H 0.510 -0.525 -3.640", "H -1.804 -1.205 -3.405", "H -0.017 -2.823 -3.131", "H 4.238 -2.399 -0.201", "H 3.120 -2.450 -2.348", "H 4.544 -0.572 -1.767", "H 1.111 -5.127 -1.442", "H -1.054 -4.315 -0.729", "H 0.410 -5.415 0.856", "H -1.338 0.039 1.992", "H 0.982 0.805 2.370", "H 0.272 -1.414 3.132", "H 2.314 0.949 -0.776", "H -0.785 2.102 -3.286", "H -1.559 3.299 -2.195", "H -1.968 1.574 -2.028", "H -1.443 1.716 4.532", "H 0.045 1.598 4.943", "H -1.914 2.272 0.609", "H -3.247 3.059 0.548", "H -2.550 3.633 3.872", "H -2.717 2.589 2.732"], "intermediate 1": ["Si -0.678 -1.401 -3.148", "O -0.591 -1.684 -1.544", "Ge 0.561 -1.458 -0.099", "O 2.019 -0.683 -1.045", "Si 3.261 -1.436 -1.827", "O 1.265 -3.184 -0.101", "Si 0.787 -4.555 -0.859", "Si -0.472 0.121 2.008", "O 1.578 1.837 -1.497", "O 0.193 1.776 -1.849", "C -0.602 2.441 -0.990", "C -2.036 2.345 -1.407", "O -0.183 3.027 -0.009", "O -1.234 1.233 3.220", "O -0.252 1.437 5.598", "O -1.775 3.514 2.190", "H 0.575 -0.821 -3.698", "H -1.793 -0.465 -3.452", "H -0.945 -2.674 -3.873", "H 4.211 -2.059 -0.870", "H 2.782 -2.481 -2.765", "H 3.986 -0.398 -2.604", "H 1.658 -5.668 -0.398", "H 0.905 -4.459 -2.337", "H -0.623 -4.903 -0.537", "H -1.475 0.375 0.964", "H 0.855 0.748 1.897", "H -0.562 -1.120 2.793", "H 1.772 0.855 -1.321", "H -2.155 1.819 -2.361", "H -2.449 3.362 -1.474", "H -2.579 1.806 -0.615", "H -1.490 2.167 2.868", "H -0.836 1.314 4.157", "H 0.710 1.574 5.589", "H -0.383 0.621 6.108", "H -1.292 3.473 1.331", "H -2.713 3.603 1.957"], "saddle 1": ["Si -0.249 -1.572 -2.867", "O -0.409 -1.247 -1.273", "Ge 0.676 -1.303 0.240", "O 2.273 -0.664 -0.582", "Si 3.484 -1.552 -1.265", "O 1.228 -3.081 0.147", "Si 0.668 -4.536 -0.329", "Si -0.334 -0.059 2.591", "O 2.090 1.886 -1.000", "O 0.940 1.875 -1.850", "C -0.209 2.157 -1.203", "C -1.371 2.131 -2.146", "O -0.261 2.398 -0.013", "O -1.088 0.740 4.017", "O -2.672 3.026 1.181", "O -2.346 2.796 3.766", "H 0.785 -0.723 -3.515", "H -1.550 -1.316 -3.540", "H 0.125 -2.993 -3.103", "H 4.235 -2.341 -0.257", "H 2.978 -2.473 -2.313", "H 4.423 -0.590 -1.901", "H 1.421 -5.031 -1.513", "H -0.775 -4.489 -0.686", "H 0.838 -5.527 0.768", "H -1.484 0.160 1.703", "H 0.867 0.773 2.419", "H -0.132 -1.395 3.179", "H 2.212 0.891 -0.824", "H -1.068 1.880 -3.169", "H -1.855 3.120 -2.128", "H -2.094 1.390 -1.774", "H -1.669 1.730 3.916", "H -0.628 0.717 4.874", "H -1.824 2.815 0.723", "H -2.922 3.908 0.865", "H -1.829 3.551 4.092", "H -2.476 2.947 2.773"], "intermediate 2": ["Si -2.058 2.270 0.902", "O -0.894 1.181 0.474", "Ge 0.333 1.284 -1.041", "O 0.450 -0.634 -1.132", "Si 1.700 -1.700 -1.255", "O 1.891 1.421 0.102", "Si 3.149 2.478 0.018", "Si 3.523 -1.120 2.311", "O -1.853 -1.770 -1.494", "O -2.817 -0.724 -1.365", "C -3.005 -0.025 -2.517", "C -4.037 1.042 -2.309", "O -2.390 -0.245 -3.535", "O 2.065 -0.451 1.893", "O -0.476 -0.738 2.061", "O -1.563 -2.845 1.075", "H -2.268 3.250 -0.194", "H -1.657 3.006 2.129", "H -3.333 1.560 1.174", "H 1.533 -2.790 -0.262", "H 1.704 -2.311 -2.612", "H 3.010 -1.041 -1.038", "H 4.361 1.816 -0.530", "H 2.805 3.631 -0.855", "H 3.466 2.980 1.380", "H 4.610 -0.171 1.966", "H 3.503 -1.375 3.770", "H 3.742 -2.400 1.595", "H -0.962 -1.287 -1.366", "H -4.742 1.017 -3.151", "H -3.522 2.015 -2.320", "H -4.569 0.922 -1.358", "H -0.950 -3.594 0.995", "H 2.019 0.281 1.196", "H -0.685 0.032 1.391", "H 0.538 -0.780 2.076", "H -0.858 -1.608 1.676", "H -1.763 -2.577 0.149"], "saddle 2": ["Si -2.087 2.060 0.884", "O -0.600 1.335 0.826", "Ge 0.475 1.105 -0.737", "O 0.698 -0.758 -0.526", "Si 1.444 -1.782 -1.577", "O 2.110 1.517 0.179", "Si 3.134 2.786 -0.049", "Si 3.584 -1.421 1.910", "O -1.484 0.858 -2.052", "O -2.971 0.467 -2.548", "C -3.336 -0.677 -1.982", "C -4.747 -1.047 -2.370", "O -2.631 -1.333 -1.236", "O 2.652 -0.070 2.175", "O 0.142 -0.064 2.804", "O -0.592 -2.090 1.454", "H -2.162 3.183 -0.082", "H -2.269 2.588 2.259", "H -3.179 1.099 0.600", "H 1.088 -3.173 -1.206", "H 1.010 -1.523 -2.975", "H 2.921 -1.630 -1.520", "H 3.093 3.247 -1.461", "H 2.774 3.932 0.827", "H 4.512 2.349 0.285", "H 4.691 -1.091 0.982", "H 4.115 -1.839 3.227", "H 2.773 -2.522 1.336", "H -1.396 1.648 -2.624", "H -5.375 -0.952 -1.470", "H -4.754 -2.099 -2.688", "H -5.148 -0.405 -3.164", "H -0.206 -1.645 0.655", "H 2.467 0.533 1.386", "H -0.151 0.593 2.058", "H 1.151 -0.105 2.705", "H -0.199 -0.957 2.420", "H -1.548 -2.118 1.296"], "the products' complex": ["Si -2.964 1.623 -1.141", "O -1.749 1.572 -0.043", "Ge -0.717 0.187 0.586", "O -1.311 0.293 2.263", "Si -2.403 1.349 2.918", "O 0.832 0.952 0.156", "Si 1.108 2.348 -0.687", "Si -2.157 -2.486 -0.307", "O -1.421 -1.021 -0.550", "O 1.859 -2.017 -0.867", "C 2.614 -1.166 -1.343", "C 3.952 -0.839 -0.753", "O 2.286 -0.449 -2.396", "O 1.885 -0.575 3.323", "O 0.395 -1.375 1.299", "O -0.220 -0.759 -3.048", "H -2.481 1.322 -2.514", "H -4.055 0.670 -0.810", "H -3.519 3.000 -1.128", "H -2.531 0.963 4.344", "H -1.926 2.750 2.835", "H -3.731 1.241 2.267", "H 0.481 2.319 -2.029", "H 2.579 2.448 -0.837", "H 0.622 3.536 0.055", "H -2.813 -2.514 1.022", "H -1.169 -3.587 -0.395", "H -3.169 -2.646 -1.376", "H -0.695 -0.826 -2.189", "H 4.390 -1.732 -0.288", "H 4.632 -0.412 -1.501", "H 3.787 -0.085 0.036", "H 2.158 0.343 3.163", "H 2.717 -1.066 3.415", "H 1.000 -1.701 0.586", "H 0.982 -1.099 2.067", "H 1.319 -0.613 -2.671", "H -0.564 0.050 -3.459"], "saddle 3": ["Si -2.398 -1.654 1.743", "O -1.350 -1.637 0.474", "Ge -0.443 -0.469 -0.542", "O -0.466 -1.321 -2.140", "Si -1.170 -2.739 -2.622", "O 1.266 -0.788 -0.008", "Si 1.836 -2.011 0.962", "Si -1.314 1.770 -0.732", "O 0.259 2.299 0.725", "O 0.166 1.413 1.850", "C -0.359 1.981 2.954", "C -0.457 0.975 4.064", "O -0.701 3.144 3.016", "O 1.000 0.205 -3.946", "O 2.389 2.163 -2.690", "O 2.431 1.600 -0.188", "H -1.716 -2.190 2.946", "H -2.890 -0.284 2.030", "H -3.544 -2.530 1.399", "H -0.591 -3.894 -1.895", "H -2.635 -2.706 -2.392", "H -0.897 -2.878 -4.072", "H 1.272 -1.907 2.329", "H 1.494 -3.334 0.388", "H 3.307 -1.849 1.015", "H -2.320 1.356 -1.782", "H -0.507 2.771 -1.466", "H -2.194 2.135 0.398", "H 2.228 0.625 -0.167", "H 0.012 1.399 4.964", "H -1.523 0.806 4.280", "H 0.019 0.023 3.800", "H 0.493 -0.378 -3.337", "H 1.606 -0.388 -4.416", "H 1.896 2.984 -2.847", "H 1.866 1.451 -3.148", "H 1.503 2.003 0.236", "H 2.433 1.855 -1.186"], "intermediate 3": ["Si 0.345 4.628 -0.460", "O -0.235 3.157 -0.903", "Ge -0.257 1.458 -0.276", "O -1.868 0.885 -0.838", "Si -2.642 0.779 -2.286", "O 0.853 0.706 -1.550", "Si 1.607 1.441 -2.836", "Si 0.452 1.250 2.083", "O 0.088 -0.535 1.563", "O 0.433 -1.446 2.644", "C 1.254 -2.427 2.270", "C 1.606 -3.319 3.421", "O 1.663 -2.584 1.128", "O -2.364 -1.691 0.989", "O -1.556 -2.563 -1.415", "O 0.853 -1.856 -1.244", "H 0.245 5.523 -1.641", "H -0.454 5.207 0.650", "H 1.765 4.547 -0.037", "H -1.772 0.173 -3.324", "H -3.061 2.126 -2.756", "H -3.848 -0.062 -2.099", "H 0.615 1.996 -3.786", "H 2.501 2.527 -2.370", "H 2.406 0.389 -3.508", "H -0.567 1.215 3.166", "H 0.663 2.764 2.043", "H 1.841 0.870 2.462", "H 1.138 -2.038 -0.294", "H 1.269 -4.340 3.182", "H 2.702 -3.337 3.519", "H 1.150 -2.982 4.359", "H -2.445 -2.385 1.661", "H -1.645 -3.526 -1.488", "H -0.144 -2.167 -1.334", "H -1.938 -2.318 -0.526", "H 0.878 -0.850 -1.386", "H -1.534 -1.210 1.217"], "saddle 4": ["Si 0.275 4.627 -0.423", "O -0.254 3.145 -0.889", "Ge -0.258 1.436 -0.274", "O -1.869 0.864 -0.856", "Si -2.627 0.765 -2.312", "O 0.848 0.709 -1.578", "Si 1.572 1.458 -2.870", "Si 0.601 1.217 2.073", "O 0.069 -0.498 1.594", "O 0.363 -1.454 2.663", "C 1.212 -2.415 2.294", "C 1.521 -3.339 3.432", "O 1.680 -2.524 1.170", "O -2.384 -1.685 0.979", "O -1.509 -2.580 -1.399", "O 0.891 -1.840 -1.231", "H -0.070 5.588 -1.502", "H -0.382 5.064 0.835", "H 1.746 4.640 -0.222", "H -1.758 0.135 -3.337", "H -3.016 2.114 -2.798", "H -3.851 -0.054 -2.137", "H 0.560 2.027 -3.792", "H 2.480 2.537 -2.415", "H 2.353 0.415 -3.577", "H -0.471 1.487 3.065", "H 1.114 2.633 1.844", "H 1.854 0.666 2.670", "H 1.172 -1.999 -0.279", "H 1.332 -4.371 3.103", "H 2.594 -3.245 3.662", "H 0.929 -3.107 4.325", "H -2.450 -2.370 1.661", "H -1.587 -3.545 -1.459", "H -0.103 -2.165 -1.318", "H -1.908 -2.326 -0.520", "H 0.905 -0.835 -1.396", "H -1.576 -1.173 1.212"], "intermediate 4": ["Si 2.126 -2.167 1.631", "O 2.171 -0.919 0.506", "Ge 2.470 1.163 0.895", "O 0.771 1.491 0.060", "Si 0.412 2.472 -1.220", "O 1.803 0.857 2.592", "Si 0.559 1.199 3.597", "Si 2.545 -0.461 -3.204", "O -0.994 -0.245 0.843", "O -2.162 0.550 1.036", "C -2.828 0.829 -0.112", "C -4.039 1.659 0.177", "O -2.449 0.474 -1.208", "O 1.708 -1.231 -1.994", "O -1.219 -3.004 0.196", "O -0.836 -1.641 -2.171", "H 2.238 -3.430 0.868", "H 0.867 -2.141 2.400", "H 3.283 -1.995 2.534", "H -0.826 3.233 -0.923", "H 1.528 3.423 -1.455", "H 0.200 1.675 -2.454", "H 1.090 1.795 4.852", "H -0.390 2.168 2.991", "H -0.187 -0.035 3.955", "H 3.706 -1.297 -3.591", "H 1.654 -0.253 -4.370", "H 3.039 0.846 -2.705", "H -0.293 0.424 0.531", "H -4.871 1.297 -0.444", "H -3.811 2.695 -0.120", "H -4.309 1.638 1.240", "H -0.998 -2.283 -1.439", "H 1.995 -1.096 -0.485", "H -2.101 -3.371 0.359", "H 0.703 -1.370 -2.088", "H -1.238 -2.110 0.592", "H -1.316 -0.842 -1.870"], "intermediate 5": ["Si -1.964 -1.879 2.466", "O -1.858 -1.410 0.891", "Ge -0.604 -0.443 0.021", "O -1.159 -1.135 -1.680", "Si -2.542 -1.879 -2.140", "O 0.948 -1.427 -0.138", "Si 1.147 -2.899 -0.878", "Si -1.045 1.850 -0.554", "O 0.324 -0.003 1.789", "O -0.155 1.233 2.329", "C 0.801 2.160 2.448", "C 0.286 3.407 3.094", "O 1.951 1.999 2.064", "O 0.629 -0.049 -3.425", "O 2.462 1.391 -2.048", "O 2.801 0.324 0.217", "H -3.163 -2.750 2.559", "H -0.779 -2.664 2.894", "H -2.148 -0.732 3.390", "H -2.548 -1.958 -3.625", "H -2.650 -3.261 -1.605", "H -3.749 -1.121 -1.710", "H 0.000 -3.791 -0.593", "H 1.329 -2.770 -2.342", "H 2.380 -3.482 -0.296", "H -1.304 1.916 -2.009", "H 0.094 2.729 -0.207", "H -2.258 2.271 0.190", "H 2.144 -0.451 0.152", "H 0.908 3.626 3.976", "H 0.406 4.237 2.380", "H -0.766 3.314 3.387", "H -0.043 -0.487 -2.844", "H 1.097 -0.779 -3.858", "H 2.133 2.303 -2.010", "H 1.767 0.871 -2.541", "H 2.444 0.919 0.950", "H 2.681 0.823 -0.694"], "saddle 5": ["Si -1.934 2.175 0.300", "O -0.605 1.161 0.243", "Ge 0.916 1.266 -1.128", "O 1.239 -0.601 -1.055", "Si 2.418 -1.472 -1.803", "O 2.203 1.621 0.245", "Si 2.977 3.016 0.654", "Si 3.393 -1.441 2.118", "O -1.796 -0.713 -2.421", "O -3.090 -0.172 -2.115", "C -3.731 -0.920 -1.194", "C -5.109 -0.387 -0.955", "O -3.236 -1.896 -0.668", "O 2.310 -0.188 2.162", "O -0.355 -0.486 2.010", "O -0.558 -2.342 0.128", "H -2.104 2.773 -1.042", "H -1.715 3.244 1.304", "H -3.120 1.375 0.679", "H 2.107 -2.914 -1.656", "H 2.491 -1.138 -3.252", "H 3.752 -1.202 -1.206", "H 2.882 4.010 -0.447", "H 2.379 3.609 1.879", "H 4.408 2.724 0.923", "H 4.715 -0.970 1.636", "H 3.505 -1.954 3.503", "H 2.915 -2.532 1.233", "H -1.425 0.034 -2.927", "H -5.296 -0.374 0.127", "H -5.825 -1.082 -1.424", "H -5.243 0.614 -1.382", "H 0.034 -1.740 -0.380", "H 2.289 0.464 1.399", "H -0.483 0.404 1.093", "H 0.617 -0.453 2.212", "H -0.478 -1.313 1.460", "H -1.447 -2.201 -0.255"], "saddle 6": ["Si 1.404 -1.845 1.986", "O 0.421 -2.144 0.706", "Ge -0.558 -1.090 -0.391", "O -1.607 0.121 0.481", "Si -3.015 -0.138 1.306", "O -1.955 -2.359 -0.453", "Si -2.039 -3.873 0.153", "Si -0.280 -1.079 -2.762", "O 0.815 0.458 0.004", "O 2.032 0.314 -0.728", "C 2.278 1.356 -1.540", "C 3.559 1.165 -2.291", "O 1.533 2.315 -1.649", "O -1.138 2.575 -0.769", "O 1.145 2.097 1.959", "O -0.501 3.778 1.415", "H 0.824 -0.828 2.901", "H 1.546 -3.124 2.727", "H 2.755 -1.393 1.569", "H -3.284 1.117 2.052", "H -2.889 -1.253 2.274", "H -4.158 -0.399 0.398", "H -1.969 -3.912 1.638", "H -3.349 -4.455 -0.249", "H -0.969 -4.760 -0.379", "H 0.630 -0.029 -3.266", "H -1.636 -0.880 -3.328", "H 0.229 -2.421 -3.138", "H 1.040 1.417 1.203", "H 4.140 0.318 -1.906", "H 3.306 0.984 -3.348", "H 4.147 2.092 -2.233", "H -1.383 1.709 -0.367", "H -0.221 2.420 -1.089", "H 0.936 1.629 2.784", "H 0.308 2.958 1.756", "H -1.247 3.772 2.039", "H -0.848 3.388 0.533"]}, "run_times": ["search by a learned potential (OrbMol-v2) plus a model of solvation, 3 runs (38 atoms): 613 to 874 s each on 32 vCPUs (AMD EPYC).", "convergence of saddles, with the descents to their ends, by B3LYP-D4 in C-PCM water, in PySCF, 23 runs (38 atoms): 112 to 3,518 s each on 16 vCPUs (AMD EPYC, Intel Xeon).", "relaxation of the lowest candidates by B3LYP-D4 in C-PCM water, in PySCF, 8 runs (38 atoms): 130 to 1,928 s each on 16 vCPUs (AMD EPYC, Intel Xeon).", "vibrations by B3LYP-D4 in C-PCM water, in PySCF, 28 runs (38 atoms): 853 to 2,481 s each on 32 vCPUs (AMD EPYC, Intel Xeon).", "def2-TZVPD single points in PySCF, in four functionals in SMD water, and in ωB97M-V also in C-PCM and a vacuum, 18 runs (38 atoms): 787 to 1,255 s each on 16 vCPUs (AMD EPYC, Intel Xeon).", "search by a learned potential (OrbMol-v2) plus a model of solvation, 4 runs (18 to 21 atoms): 198 to 634 s each on 16 vCPUs (AMD EPYC, Intel Xeon).", "relaxation of the lowest candidates by B3LYP-D4 in C-PCM water, in PySCF, 2 runs (20 to 21 atoms): 308 to 391 s each on 8 vCPUs (AMD EPYC).", "vibrations by B3LYP-D4 in C-PCM water, in PySCF, 3 runs (18 to 21 atoms): 214 to 578 s each on 16 vCPUs (AMD EPYC, Intel Xeon).", "relaxation of the lowest candidates by B3LYP-D4 in C-PCM water, in PySCF, 3 runs (8 to 18 atoms): 30 to 246 s each on 4 vCPUs (AMD EPYC).", "search by a learned potential (OrbMol-v2) plus a model of solvation, 2 runs (8 to 9 atoms): 22 to 279 s each on 4 vCPUs (AMD EPYC).", "vibrations by B3LYP-D4 in C-PCM water, in PySCF, 2 runs (8 to 9 atoms): 50 to 58 s each on 4 vCPUs (AMD EPYC).", "def2-TZVPD single points in PySCF, in four functionals in SMD water, and in ωB97M-V also in C-PCM and a vacuum, 5 runs (8 to 21 atoms): 44 to 504 s each on 4 vCPUs (AMD EPYC)."]}